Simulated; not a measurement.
{"formula": "CsRb2PaO4", "space_group": "C2/m", "property": "band gap", "method": {"name": "HSE06, without phonons or spin–orbit coupling, but for the values that name the coupling", "program": "dft", "known_error": "In our three tests on gaps that end in an empty f level, HSE06 without spin–orbit coupling lay 0 to 1.1 eV above the measured optical gap."}, "notes": ["The change that spin–orbit coupling makes to the gap is from HSE06 made self-consistent with it.", "Coordinates of k are in the reciprocal axes of the conventional cell.", "The remaining notes are on the crystal's structure and ground state.", "Few compounds of Pa have been made, so a missing competing phase is likelier than usual."], "values": {"band_gap_eV": 4.25, "gap_type": "indirect", "valence_top_at": "zone-boundary point k = (1, 0, 0)", "conduction_bottom_at": "Γ", "least_direct_gap_eV": 4.28, "least_direct_gap_at": "Γ", "band_gap_with_spin_orbit_eV": 4.09, "least_direct_gap_with_spin_orbit_eV": 4.14}, "structure": {"cell": {"a": 12.967, "b": 3.673, "c": 7.296, "beta": 101.66}, "sites": [["Cs", "2a", 0, 0, 0], ["Rb", "4i", 0.2541, 0, 0.7364], ["Pa", "2d", 0, 0.5, 0.5], ["O", "4i", 0.0902, 0, 0.4178], ["O", "4i", 0.4009, 0, 0.2423]], "relaxed_in": "r²SCAN", "starting_structure": "a calculated one from the Alexandria database"}, "ground_state": {"method": "r²SCAN", "program": "dft", "energy_above_hull_meV_per_atom": 3, "band_gap_eV": 3.34, "band_gap_with_spin_orbit_eV": 3.2, "magnetic_order": "none"}, "run_times": {"this_property": ["HSE06 single point with band energies, 2 runs (8 atoms): 25 s (25 k-points, bands at 1 k-point) and 1.9 min (36 k-points, bands at 4 k-points) on 16 vCPUs (Intel Xeon).", "HSE06+SOC single point with band energies (8 atoms, 25 k-points, bands at 1 k-point): 1.7 min on 16 vCPUs (Intel Xeon).", "Together these used 64 vCPU-minutes."]}}